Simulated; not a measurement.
{"formula": "Au(SeO3)Cl", "space_group": "P-1", "property": "refractive index and optical absorption", "method": {"name": "r²SCAN+rVV10 by independent particles, moved to HSE06's gap, without excitons, local fields, phonons or spin–orbit coupling", "program": "dft", "known_error": "In our tests on 54 crystals with direct gaps over 1.2 eV, it missed the refractive index measured below the gap by 3% on average, while Abbe numbers were about a quarter too high, and absorption near the edge was often only half the measured."}, "notes": ["Local fields would lower the index and the absorption most for light polarised perpendicular to its layers. In our tests on four layered semiconductors, that index less the one within the layers was 0.2 to 0.6 too high, so a large birefringence may be half the real one, and a small one many times too small or of the wrong sign. If p, d or f levels of Au form a band edge, spin–orbit coupling mixes them, which can brighten a weak or forbidden transition, though not one that parity forbids, and can shrink the spread between polarisations.", "The onsets share the error of HSE06's gap. In our tests on 150 semiconductors to which it gave 1 to 4 eV, HSE06 missed the measured gap by 0.3 eV on average, and was up to about 1 eV too narrow in ionic ones.", "Coordinates of k are in the reciprocal axes of the conventional cell.", "The remaining notes are on the crystal's structure and ground state.", "In our tests on compounds of Rh, Ir, Pd, Pt or Au with oxygen or a halogen, the gap in r²SCAN+rVV10 was typically 30 to 50% narrower than HSE06's, which may itself be too wide."], "values": {"refractive_index_at_long_wavelengths": 2.13, "electronic_permittivity": 4.52, "refractive_index_at_589_nm": 2.23, "refractive_index_at_589_nm_by_polarisation": {"at 28° from a": 1.95, "at 20° from c": 2.34, "at 18° from b": 2.39}, "birefringence_at_long_wavelengths": 0.358, "birefringence_at_589_nm": 0.44, "abbe_number": 12, "onset_of_direct_absorption_at_1_per_μm_eV": 2.97, "onset_above_band_gap_eV": 0.21, "onset_of_direct_absorption_at_10_per_μm_eV": 3.51, "direct_absorption_at_589_nm_per_μm": 0, "efficiency_of_an_ideal_solar_cell_0.5_μm_thick_by_direct_absorption_percent": 4.6}, "structure": {"cell": {"a": 4.171, "b": 9.725, "c": 10.543, "alpha": 80.25, "beta": 87.65, "gamma": 86.92}, "sites": [["Au", "1a", 0, 0, 0], ["Au", "1b", 0, 0, 0.5], ["Au", "2i", 0.003, 0.5801, 0.1864], ["Se", "2i", 0.2212, 0.7134, 0.8982], ["Se", "2i", 0.3072, 0.1337, 0.7263], ["Cl", "2i", 0.2719, 0.1992, 0.432], ["Cl", "2i", 0.357, 0.497, 0.654], ["O", "2i", 0.0288, 0.7628, 0.2457], ["O", "2i", 0.0864, 0.0043, 0.6831], ["O", "2i", 0.0695, 0.3982, 0.1261], ["O", "2i", 0.0886, 0.1706, 0.0699], ["O", "2i", 0.3447, 0.6468, 0.0502], ["O", "2i", 0.3766, 0.0459, 0.8788]], "relaxed_in": "r²SCAN+rVV10", "starting_structure": "a measured one from the Crystallography Open Database"}, "ground_state": {"method": "r²SCAN+rVV10", "program": "dft", "energy_above_hull_meV_per_atom": 0, "magnetic_order": "none"}, "notes_on_the_results": {"notes": ["Every transition is moved up by 1.07 eV, which makes the least direct gap 2.88 eV, as in HSE06. The band gap in HSE06 is 2.76 eV, and without phonons nothing is absorbed between the two.", "The transition across r²SCAN+rVV10's least direct gap, at a point near k = (0.47, 0.07, 0.4), is weak: its Kane energy 2|p|²/m is 0.01 eV, as a mean over polarisations. The first transition at that point whose mean Kane energy is 1 eV or more lies 1.92 eV higher.", "Some polarisation reaches 1 per μm at 2.93 eV, and at 3.15 eV all of them do, a spread of 0.22 eV. The first polarisation lies at 17° from c and the last along a, 79° apart.", "Up to 10 eV, the mean ε₂, smoothed, has peaks of 3.9 at 4.8 eV, 3.7 at 6.9 eV and 3.6 at 9.5 eV.", "Sunlight (AM1.5G) offers 3.4 mA/cm² above the band gap of 2.76 eV, of which a film 500 nm thick on a mirror, with no reflection at its front, absorbs 2.1 by direct transitions. With only the radiative loss of a perfect absorber with that gap, a film's efficiency would be 4.6%.", "Spin–orbit coupling, which is left out, widens the band gap by 0.06 eV, but hardly changes the least direct one."]}, "run_times": {"this_property": ["HSE06 single point with band energies (24 atoms, 24 k-points, bands at 5 k-points): 61 s on 16 vCPUs (AMD EPYC).", "r²SCAN+rVV10 single point with independent-particle optics, 2 runs (24 atoms, 48 k-points): 26 s (1 k-point for the optics, 37 empty bands) and 6.0 min (84 empty bands) on 16 vCPUs (AMD EPYC).", "Together these used 2.0 vCPU-hours."]}}